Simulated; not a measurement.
{"property": "hyperfine couplings of a paramagnetic defect, as ESR and ENDOR would see them", "host": "zinc-blende GaAs", "formula": "GaAs", "defect": "an interstitial Ru", "symbol": "Ru_i", "charge": 1, "spin_S": "1/2", "method": "Every coupling is calculated by DFT, and not measured, in the plane-wave PAW program VASP 6.6.1 (a patched build), with the tensors as in Szász, Hornos, Marsman and Gali (Phys. Rev. B 88, 075202). Each is under its method's name: the screened hybrid HSE06; DD-PBE0, an unscreened hybrid with a share of 1/ε∞ = 0.086 of exact exchange (with ε∞ from r²SCAN in our DFT code); the meta-GGA r²SCAN; or the GGA PBEsol. With less exact exchange a trapped carrier tends to spread further. The cell has 216 sites, on r²SCAN's lattice from our DFT code, with one mean-value k-point, a cutoff of 400 eV and the PAW files As_GW, Ga_GW and Ru_sv_GW. The starting structure and the spin came from an earlier search over sites, shapes and spins, in r²SCAN and HSE06 in our DFT code. HSE06 relaxed it at that spin, aiming at forces under 0.05 eV/Å. Each method was then made self-consistent at that one structure and spin, from HSE06's orbitals. To show the one k-point's error, which is probably smaller in the hybrids, PBEsol was also run on a 2×2×2 Monkhorst–Pack mesh. The contact term includes VASP's perturbative term for the core's polarisation at Ru, which VASP finds with a GGA's potential in every method. It leaves out the frozen core's polarisation at As and Ga. No quadrupole coupling is given for Ga, as the field gradient there depends too much on the PAW file or on spin–orbit coupling. The calculation is scalar-relativistic, with no spin–orbit coupling, and so has no g shift and no orbital term. It has no vibrations either. Nuclear spins, moments and abundances are from EasySpin's table, after Stone (IAEA INDC(NDS)-0658 and 0650).", "lab_check": "For transition-metal guests' own nuclei, the method missed its check against 28 measured couplings: HSE06's median error in a coupling's size was 39%, with 8 within 30%. DD-PBE0's was 39%, r²SCAN's 51% and PBEsol's 48%. Even the 16 d³ and d⁵ ions of V to Fe, which have little orbital moment, were all too small in size in HSE06, by 30 to 57%. The 5 d⁷ and d⁸ ions of Co, Ni and Cu, whose orbital term is left out, were all too large, by 15 to 216%. For nuclei other than transition-metal guests' own, the method passed its check against 73 measured couplings of 45 centres: HSE06's median error in a coupling's size was 7%, with 65 within 30%. DD-PBE0's was 7%, r²SCAN's 10% and PBEsol's 19%. HSE06's median error in 16 measured quadrupole couplings' sizes was 8%, and 58 of 71 centres had the point group of their source's model. Signs weren't checked, and many of the measured values were read from abstracts or from others' tables. Another 8 measured centres have no finished calculation.", "known_error": "In tests in HSE06 on a few centres, the largest coupling of the atom with the most spin changed by up to 7% in a cell twice as large (5 centres, in SiC, AlN, Si₃N₄ and HfO₂), by up to 3% with a higher cutoff and finer grids (9 centres), and by under 1% when relaxed further (10). In the first two of those tests, weaker couplings changed by up to 11% and 6%. All of those were at the Γ point. For five more centres in smaller cells of InGaZnO₄, In₂O₃ and ZnO, three of them at a mean-value point, the higher cutoff and finer grids changed none by over 4%. In narrower gaps the spin reaches further, and the errors are larger: for Se⁺ in Si, in PBEsol, 512 sites on a mesh changed the nearest Si's coupling by about 20%, and a weaker one by over a factor of two. Each PAW file was tested on a few small radicals or free ions, against all-electron X2C in PySCF in the same functional, with the coupling's operator by our own code. Each isotope below has VASP's error in a for the worst test with s-like spin, and for the worst with pure p or d spin, whose a comes from polarisation alone, where there was such a test. Those errors are percentages of the all-electron HSE06 value, and a positive one lies on the side away from zero. With p or d spin, much of r²SCAN's and PBEsol's difference from HSE06 in a is this error in the core's treatment, so b and the atoms' spins compare the functionals more fairly. The field gradients weren't tested in that way. Quadrupole couplings of B, Zn, Ga, Ge and In may be somewhat off. Searching 47 defects again, with three times the random moves, found a state that was over 0.1 eV lower at 5 of their 154 stable charges (3%), all in oxides.", "definitions": "Couplings are for H = S·A·I, with the state's whole spin S, and include the sign of the isotope's magnetic moment. The isotropic part a is the contact term. The axial part b is half of the dipolar principal value of largest size, so an axial tensor has a + 2b along its axis and a − b across it. At g = 2, 28.0 MHz splits a line by 1 mT. Vzz is the electric field gradient's principal value of largest size, and η is |Vxx − Vyy|/|Vzz|. In the methods other than HSE06, b and Vzz are from the principal values whose axes lie nearest to HSE06's. An atom's spin is the net spin, in electrons, of all the space that is nearer to it than to any other atom, so a vacancy's is shared among its neighbours. The parts by angular momentum are those within its PAW sphere, which misses much of a diffuse orbital and can take in some of a neighbour's. Places are in Å from the defect's middle. They and the axes are in the Cartesian frame of the primitive cell below. A small v is a vacancy.", "notes": ["Spin lies in the d shell of Ru. Except in high-spin d⁵ and octahedral d³, the missing orbital term can change its couplings by up to a factor of three, or even their sign.", "The quadrupole coupling of Ru may be somewhat off, through its PAW file."], "structure_in_HSE06": {"in_words": "One Ru lies between the sites, with 4 Ga at 2.58 to 2.59 Å and 6 As at 2.77 to 2.93 Å.", "atoms_as_element_x_y_z_spin": ["Ru 0.00 0.00 0.00 0.80", "Ga -1.46 1.46 -1.55 0.01", "Ga 1.46 -1.46 -1.55 0.01", "Ga 1.46 1.46 1.56 0.01", "Ga -1.46 -1.47 1.56 0.01", "As -2.77 0.00 0.01 -0.01", "As 0.00 2.77 0.01 -0.01", "As 2.77 0.00 0.01 -0.01", "As 0.00 -2.78 0.00 -0.01", "As 0.00 0.00 -2.92 0.04", "As 0.00 0.00 2.93 0.04"]}, "spin_on_all_atoms_by_element": {"HSE06": {"As": 0.07, "Ga": 0.12, "Ru": 0.81}, "DD-PBE0": {"As": 0.13, "Ga": 0.15, "Ru": 0.72}, "r²SCAN": {"As": 0.07, "Ga": 0.14, "Ru": 0.79}, "PBEsol": {"As": 0.18, "Ga": 0.17, "Ru": 0.64}, "PBEsol on the mesh": {"As": 0.18, "Ga": 0.18, "Ru": 0.64}}, "isotopes": {"¹⁰¹Ru": {"I": "5/2", "γ/2π_MHz/T": -2.195, "Q_barn": 0.46, "natural_abundance_percent": 17.06, "tests_on_radicals": {"with pure d spin": {"all_electron_a_in_HSE06_MHz": 149, "VASP's_error_percent": {"HSE06": 1, "r²SCAN": 4, "PBEsol": 0}}}}, "⁷⁵As": {"I": "3/2", "γ/2π_MHz/T": 7.315, "Q_barn": 0.314, "natural_abundance_percent": 100.0, "tests_on_radicals": {"with s-like spin": {"all_electron_a_in_HSE06_MHz": 1127, "VASP's_error_percent": {"HSE06": 2, "r²SCAN": -3, "PBEsol": 3}}, "with pure p spin": {"all_electron_a_in_HSE06_MHz": -25.0, "VASP's_error_percent": {"HSE06": 43, "r²SCAN": 218, "PBEsol": -30}}, "VASP's_error_in_b_in_HSE06_percent": 1}}, "⁶⁹Ga": {"I": "3/2", "γ/2π_MHz/T": 10.248, "Q_barn": 0.171, "natural_abundance_percent": 60.108, "tests_on_radicals": {"with s-like spin": {"all_electron_a_in_HSE06_MHz": 1783, "VASP's_error_percent": {"HSE06": 1, "r²SCAN": -4, "PBEsol": 1}}, "with pure p spin": {"all_electron_a_in_HSE06_MHz": -310, "VASP's_error_percent": {"HSE06": 6, "r²SCAN": 39, "PBEsol": 2}}, "VASP's_error_in_b_in_HSE06_percent": 3}}}, "about_the_shells": "No symmetry was imposed on the runs. The approximate point group has those of the crystal's operations that keep the nearby atoms within 0.07 Å (0.2 Å in a flexible network, if its bonds match), and the main spins and their couplings within 15%, in HSE06 or on a mesh if one was run. Spins and tensors are averaged over it, since the supercell and its k-point often have less symmetry than the defect. Where they split like nuclei by more than that, the group found is too low. A shell is the nuclei of one element that lie about as far from the defect's middle and whose principal values match within about 5% of the largest, by symmetry or by chance. Its values are their mean, and its place, neighbours and axis are those of one of them. Only the defect's own atoms, those with the most spin and the most strongly coupled are given, and none that lies nearly as close to the defect's image in the next cell. The values are for one frozen structure, whose spin can be gathered on fewer atoms than ESR finds. A real centre that hops or tunnels between like distortions shows their average, and one on another of the host's sites may differ.", "approximate_point_group": "D2d", "shells": [{"nucleus": "¹⁰¹Ru", "count": 1, "role": "the defect's own and the one with the most spin in HSE06", "place_Å": "0.00 0.00 0.00", "neighbours": "4 Ga at 2.58 to 2.59 Å and 6 As at 2.77 to 2.93 Å", "spin_on_each_atom": {"HSE06": 0.805, "DD-PBE0": 0.722, "r²SCAN": 0.791, "PBEsol": 0.644, "PBEsol on the mesh": 0.644}, "spin_in_its_sphere_in_HSE06": {"s": 0.003, "p": 0.001, "d": 0.739}, "isotropic_a_MHz": {"HSE06": 69.6, "DD-PBE0": 52.8, "r²SCAN": 90.0, "PBEsol": 34.6, "PBEsol on the mesh": 34.3}, "core's_part_of_a_in_HSE06_MHz": 19.4, "axial_b_MHz": {"HSE06": -27.0, "DD-PBE0": -25.0, "r²SCAN": -22.8, "PBEsol": -23.1, "PBEsol on the mesh": -23.1}, "principal_values_in_HSE06_MHz": [96.6, 96.6, 15.6], "axis_of_b_in_HSE06": "0.00 0.00 1.00", "quadrupole_coupling_eQVzz/h_MHz": {"HSE06": -104, "DD-PBE0": -90.6, "r²SCAN": -86.8, "PBEsol": -81.7, "PBEsol on the mesh": -81.8}, "η_in_HSE06": 0.0}, {"nucleus": "⁷⁵As", "count": 2, "place_Å": "0.00 0.00 2.93", "from_the_nearest_atom_with_the_most_spin_Å": 2.93, "neighbours": "4 Ga at 2.45 to 2.48 Å and 1 Ru at 2.93 Å", "spin_on_each_atom": {"HSE06": 0.039, "DD-PBE0": 0.045, "r²SCAN": 0.04, "PBEsol": 0.05, "PBEsol on the mesh": 0.05}, "spin_in_its_sphere_in_HSE06": {"s": 0.008, "p": 0.014, "d": 0.003}, "isotropic_a_MHz": {"HSE06": 178, "DD-PBE0": 176, "r²SCAN": 185, "PBEsol": 178, "PBEsol on the mesh": 178}, "axial_b_MHz": {"HSE06": 12.1, "DD-PBE0": 13.9, "r²SCAN": 12.5, "PBEsol": 15.2, "PBEsol on the mesh": 15.2}, "principal_values_in_HSE06_MHz": [202, 167, 164], "axis_of_b_in_HSE06": "0.00 0.00 1.00", "quadrupole_coupling_eQVzz/h_MHz": {"HSE06": 46.3, "DD-PBE0": 51.8, "r²SCAN": 47.4, "PBEsol": 55.4, "PBEsol on the mesh": 55.5}, "η_in_HSE06": 0.22}, {"nucleus": "⁶⁹Ga", "count": 4, "place_Å": "1.44 1.43 -4.30", "from_the_nearest_atom_with_the_most_spin_Å": 4.75, "neighbours": "4 As at 2.45 Å", "spin_on_each_atom": {"HSE06": 0.017, "DD-PBE0": 0.018, "r²SCAN": 0.018, "PBEsol": 0.019, "PBEsol on the mesh": 0.019}, "spin_in_its_sphere_in_HSE06": {"s": 0.004, "p": 0.009, "d": 0.001}, "isotropic_a_MHz": {"HSE06": 64.9, "DD-PBE0": 72.9, "r²SCAN": 73.5, "PBEsol": 80.0, "PBEsol on the mesh": 80.5}, "axial_b_MHz": {"HSE06": 4.36, "DD-PBE0": 4.62, "r²SCAN": 4.77, "PBEsol": 4.62, "PBEsol on the mesh": 4.62}, "principal_values_in_HSE06_MHz": [73.6, 60.8, 60.2], "axis_of_b_in_HSE06": "0.65 0.65 -0.38"}, {"nucleus": "⁷⁵As", "count": 4, "place_Å": "0.00 -2.78 0.00", "from_the_nearest_atom_with_the_most_spin_Å": 2.78, "neighbours": "4 Ga at 2.48 to 2.51 Å and 1 Ru at 2.78 Å", "spin_on_each_atom": {"HSE06": -0.011, "DD-PBE0": -0.007, "r²SCAN": -0.013, "PBEsol": -0.003, "PBEsol on the mesh": -0.003}, "spin_in_its_sphere_in_HSE06": {"s": 0.001, "p": -0.008}, "isotropic_a_MHz": {"HSE06": 32.0, "DD-PBE0": 33.6, "r²SCAN": 36.3, "PBEsol": 33.2, "PBEsol on the mesh": 33.2}, "axial_b_MHz": {"HSE06": -3.36, "DD-PBE0": -1.88, "r²SCAN": -4.09, "PBEsol": -0.61, "PBEsol on the mesh": -0.61}, "principal_values_in_HSE06_MHz": [36.9, 33.8, 25.3], "axis_of_b_in_HSE06": "0.00 1.00 0.00", "quadrupole_coupling_eQVzz/h_MHz": {"HSE06": 65.7, "DD-PBE0": 69.3, "r²SCAN": 67.5, "PBEsol": 69.8, "PBEsol on the mesh": 69.7}, "η_in_HSE06": 0.56}, {"nucleus": "⁶⁹Ga", "count": 4, "place_Å": "1.46 1.46 1.56", "from_the_nearest_atom_with_the_most_spin_Å": 2.59, "neighbours": "4 As at 2.41 to 2.50 Å and 1 Ru at 2.59 Å", "spin_on_each_atom": {"HSE06": 0.007, "DD-PBE0": 0.008, "r²SCAN": 0.008, "PBEsol": 0.009, "PBEsol on the mesh": 0.009}, "spin_in_its_sphere_in_HSE06": {"s": -0.001, "p": 0.007, "d": -0.001}, "isotropic_a_MHz": {"HSE06": -11.9, "DD-PBE0": -13.9, "r²SCAN": -4.56, "PBEsol": -13.7, "PBEsol on the mesh": -13.5}, "axial_b_MHz": {"HSE06": 5.08, "DD-PBE0": 5.12, "r²SCAN": 5.31, "PBEsol": 4.96, "PBEsol on the mesh": 4.94}, "principal_values_in_HSE06_MHz": [-17.2, -16.8, -1.75], "axis_of_b_in_HSE06": "-0.29 -0.29 0.91"}, {"nucleus": "⁶⁹Ga", "count": 8, "place_Å": "1.43 -4.22 1.43", "from_the_nearest_atom_with_the_most_spin_Å": 4.68, "neighbours": "4 As at 2.44 to 2.48 Å", "spin_on_each_atom": {"HSE06": 0.001, "DD-PBE0": 0.002, "r²SCAN": 0.001, "PBEsol": 0.002, "PBEsol on the mesh": 0.002}, "spin_in_its_sphere_in_HSE06": {"s": 0.001}, "isotropic_a_MHz": {"HSE06": 14.7, "DD-PBE0": 17.0, "r²SCAN": 18.3, "PBEsol": 18.7, "PBEsol on the mesh": 18.8}, "axial_b_MHz": {"HSE06": 0.3, "DD-PBE0": 0.45, "r²SCAN": 0.45, "PBEsol": 0.55, "PBEsol on the mesh": 0.55}, "principal_values_in_HSE06_MHz": [15.3, 14.6, 14.3], "axis_of_b_in_HSE06": "0.75 0.00 0.66"}, {"nucleus": "⁷⁵As", "count": 8, "place_Å": "2.85 0.00 -5.69", "from_the_nearest_atom_with_the_most_spin_Å": 6.36, "neighbours": "4 Ga at 2.45 Å", "spin_on_each_atom": {"HSE06": 0.005, "DD-PBE0": 0.006, "r²SCAN": 0.005, "PBEsol": 0.007, "PBEsol on the mesh": 0.007}, "spin_in_its_sphere_in_HSE06": {"p": 0.002}, "isotropic_a_MHz": {"HSE06": 10.7, "DD-PBE0": 12.0, "r²SCAN": 12.8, "PBEsol": 13.8, "PBEsol on the mesh": 14.0}, "axial_b_MHz": {"HSE06": 1.55, "DD-PBE0": 1.92, "r²SCAN": 1.85, "PBEsol": 2.23, "PBEsol on the mesh": 2.22}, "principal_values_in_HSE06_MHz": [13.8, 9.27, 8.96], "axis_of_b_in_HSE06": "0.65 -0.41 -0.64", "quadrupole_coupling_eQVzz/h_MHz": {"HSE06": 3.17, "DD-PBE0": 2.79, "r²SCAN": 2.92, "PBEsol": 2.35, "PBEsol on the mesh": 2.32}, "η_in_HSE06": 0.78}, {"nucleus": "⁶⁹Ga", "count": 8, "place_Å": "1.43 -4.27 7.10", "from_the_nearest_atom_with_the_most_spin_Å": 8.41, "neighbours": "4 As at 2.45 Å", "spin_on_each_atom": {"HSE06": 0.002, "DD-PBE0": 0.002, "r²SCAN": 0.002, "PBEsol": 0.003, "PBEsol on the mesh": 0.003}, "spin_in_its_sphere_in_HSE06": {"p": 0.001}, "isotropic_a_MHz": {"HSE06": 7.65, "DD-PBE0": 9.6, "r²SCAN": 9.4, "PBEsol": 11.7, "PBEsol on the mesh": 11.7}, "axial_b_MHz": {"HSE06": 0.45, "DD-PBE0": 0.55, "r²SCAN": 0.55, "PBEsol": 0.63, "PBEsol on the mesh": 0.64}, "principal_values_in_HSE06_MHz": [8.55, 7.28, 7.13], "axis_of_b_in_HSE06": "0.71 -0.48 0.52"}], "agreement_between_methods": {"about": "Each is against HSE06. The overlap is 1 − Σ|s − s′|/Σ(|s| + |s′|) over all atoms, and is 1 where their spins are the same. The counts and the mean are over the shells above that have a principal value of 5 MHz or more in HSE06, and the mean is of the changes' sizes, in the principal value whose axis lies nearest to that of HSE06's largest.", "DD-PBE0": {"overlap_of_the_atoms'_spins": 0.92, "shells_with_the_same_sign_of_a": "8 of 8", "same_strongest_shell": true, "mean_change_in_the_largest_principal_value_percent": 13}, "r²SCAN": {"overlap_of_the_atoms'_spins": 0.97, "shells_with_the_same_sign_of_a": "8 of 8", "same_strongest_shell": true, "mean_change_in_the_largest_principal_value_percent": 19}, "PBEsol": {"overlap_of_the_atoms'_spins": 0.85, "shells_with_the_same_sign_of_a": "8 of 8", "same_strongest_shell": true, "mean_change_in_the_largest_principal_value_percent": 24}}, "host_crystal": {"space_group": "F-43m", "primitive_cell_Å": ["2.8340 -2.8341 0.0000", "-2.8340 0.0000 -2.8340", "2.8340 2.8341 0.0000"], "supercell_matrix": [[3, 6, 3], [3, 0, 3], [3, 0, -3]], "nearest_image_Å": 17}, "run_times": ["a rough start in PBEsol or PBEsol+U, an HSE06 relaxation, and the couplings in HSE06 and then in the three other methods, and in PBEsol on a mesh, in VASP (217 atoms): 43,172 s on 32 vCPUs (Intel Xeon)."]}